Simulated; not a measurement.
{"formula": "CdTe", "space_group": "P6_3mc", "property": "point defect", "of": {"defect": "Tb on Cd's site"}, "method": {"name": "HSE06 supercell at one k-point, with the atoms held where r²SCAN+rVV10 left them after a search in PBEsol, and corrected for its size, with the 4f electrons of Tb held in the core, as many as Tb³⁺ has", "program": "VASP 6.6.1, with our DFT code for the band gap and the permittivities, and pydefect 0.10.1 for the correction", "known_error": "This sort of defect wasn't checked systematically, but donors' levels deeper than 0.1 eV were 0.3 eV from measured ones on average, and anion vacancies' 0.5 eV; any level at which the 4f shell of Tb gains or loses an electron is missing, and so is any charge that needs one."}, "notes": ["Charges from +1 to −1 were calculated, in a supercell of 48 atoms whose images lie 11.9 Å apart. There, at one mean-value k-point, away from Γ, VASP relaxed nine defect structures with PBEsol, and then, with r²SCAN+rVV10, the best at each charge that the defect held. A relaxation stops, often at its first step in the second functional, once it is predicted to gain under 4 meV more in the first or 8 meV in the second, and that gain is counted. One that runs out of steps may have up to 50 meV left. The size correction (after Kumagai and Oba) uses a static permittivity of 10.0 to 10.4 by axis.", "Only the nearest neighbours are listed, so longer bonds may be left out.", "A shallow level's depth isn't the hybrid's own, since the model takes its mass and permittivity from the study in r²SCAN.", "The remaining notes are on the crystal's structure and ground state.", "The gap in r²SCAN+rVV10 is typically 20 to 30% too narrow, by our tests.", "With spin–orbit coupling a gap in r²SCAN+rVV10 is usually too narrow, so it needn't be nearer the real one than the gap without."], "caution": "Some of these results are doubtful; see the notes after them.", "structure": {"cell": {"a": 4.605, "c": 7.55}, "sites": [["Cd", "2b", "1/3", "2/3", 0], ["Te", "2b", "1/3", "2/3", 0.3742]], "relaxed_in": "r²SCAN+rVV10", "starting_structure": "a calculated one from the Materials Project"}, "values": {"host_band_gap_eV": 1.61, "stable_charges": [1, 0], "transition_levels": [{"charges": "+1/0", "above_valence_band_eV": 1.6, "below_conduction_band_eV": 0.01, "kind": "shallow donor"}]}, "ground_state": {"method": "r²SCAN+rVV10", "program": "our DFT code", "energy_above_hull_meV_per_atom": 0, "magnetic_order": "none"}, "notes_on_the_results": {"notes": ["VASP then ran HSE06 on two of the defect's structures and on the perfect cell, with the atoms held. Those are the states that were stable in r²SCAN or might become so, and the hybrid hasn't tested any other charge. The valence-band top is the perfect cell's highest level, moved by r²SCAN's step from its k-point to the true top, and the gap of 1.6 eV is HSE06's by our DFT code. These values leave out spin–orbit coupling, which narrows the ground state's gap by 0.26 eV.", "As the Fermi level rises through the gap, the defect's charge goes from +1 to 0. (+1/0) is shallow: no deeper state of its electron was found, and a hydrogen-like model with a calculated band mass of 0.11 free-electron masses binds it by roughly 0.015 eV. No negative state was found to be stable in the gap.", "Counting from the valence-band top, the study from r²SCAN+rVV10's energies, in the same gap, has (+1/0) shallow, about 0.015 eV from the conduction-band bottom by a hydrogen-like model.", "At a charge of +1, it has 4 Te at 2.94 Å, where Cd had 4 Te at 2.82 Å.", "In HSE06 some of the charge is in a band at a charge of 0, so that state is left out.", "The 4f electrons of Tb are held in the core, so any band edge, level or trapping that they would bring is left out. At a charge of −1 the extra electrons spread widely from each of the search's usual starting structures that settled in PBEsol, whose conduction band lies too low. So four distorted starting structures were relaxed again at a k-point where that band lies 0.49 eV higher. The lowest structure that kept those electrons localised was relaxed in r²SCAN+rVV10 at the usual k-point, and kept them there too.", "These further numbers aren't settled. A state at a charge of 0 isn't counted, since some of the charge is in a band. If it is counted, then by HSE06's own states, at +1 and 0, (+1/0) lies 0.68 eV inside the conduction band. The energy of so spread an electron depends on the cell. At its one k-point, the perfect crystal's lowest empty level lies 0.95 eV above the conduction-band bottom, and the electron gains up to 0.08 eV by exchange with itself.", "Another form of this crystal is 3 meV per atom lower, so this one may be unstable to a distortion that this supercell can't hold."]}, "run_times": {"this_property": ["Our DFT code, r²SCAN single point, 2 runs (4 atoms): 6 s (75 k-points) and 7 s (320 k-points) on 4 vCPUs (AMD EPYC).", "Our DFT code, r²SCAN single point with band energies, 3 runs (4 atoms): from 6 s (75 k-points, bands at 3 k-points) to 10 s (75 k-points, bands at 60 k-points) on 4 vCPUs, summing to 22 s.", "Our DFT code, HSE06 single point (4 atoms, 144 k-points): 20 s on 16 vCPUs (AMD EPYC).", "Our DFT code, r²SCAN DFPT Γ-point phonons, permittivity and Born charges with their ground state (4 atoms, 196 k-points, 600-point k-mesh for the density and further k-points of its own for the field's response): 91 s on 4 vCPUs (AMD EPYC).", "pydefect, finite-size charge corrections, 11 runs: 2 to 4 s each on 4 vCPUs, summing to 29 s.", "Its runs, timed or not, include those on the perfect crystal, and the semilocal search for the defect's structures."]}}